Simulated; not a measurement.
{"reaction": "[GaEt3]2 → 2 GaEt3", "what": "Splitting the dimer of triethylgallium (TEGa), in the gas", "ligands": {"Et": "ethyl"}, "about": "Each species is calculated as one uncharged molecule in vacuum, in its lowest form found, whatever its form in a real solid, liquid or vapour. Molecules are chosen to fill series, and some have never been made.", "series": ["Splitting the dimer of MEt3, in the gas", "Splitting the dimer of GaZ3, in the gas"], "method": {"program": "The DFT code, in Gaussian basis sets, with all electrons and scalar relativity (X2C).", "structures": "Shapes, conformers and spins were searched with the learned potential OrbMol-v2. The lowest few of each spin were then relaxed in PBE0-D3(BJ), which also gave the harmonic vibrations. That used x2c-TZVPPall on C and H, and the energies' basis on other atoms.", "energies": "Single points on those structures, each with a search for lower electronic states, in x2c-TZVPPall (quadruple zeta from K on) with added diffuse functions, and with no counterpoise correction. Open shells are unrestricted, and so is a singlet where that lowers it. Each species has the spin that is lowest in ωB97M-V, which is the main method. ωB97M(2) is a double hybrid.", "CCSD(T)": "On restricted Hartree–Fock orbitals, in x2c-TZVPPall, plus MP2's change on going to x2c-QZVPPall with added diffuse functions. Hf to Hg instead have cc-pwCVTZ-PP and cc-pwCVQZ-PP, with core potentials. The valence is correlated, with any shells just under it, and the rest is frozen. It isn't extrapolated to a complete basis.", "thermal_terms": "An ideal gas at 1 bar, of rigid rotors with PBE0-D3(BJ)'s unscaled harmonic vibrations. The entropy of modes under about 100 cm⁻¹ is damped by Grimme's formula. Only one conformer counts, so entropies and free energies of floppy molecules are rough. All the methods share these terms, and the spin–orbit shift.", "charges_and_bond_orders": "Intrinsic charges and spin populations come from the DFT code's own form of intrinsic atomic orbitals, and bond orders are Wiberg–Mayer indices in similar orbitals.", "spin_orbit_coupling": "Only degenerate radicals' first-order lowering is counted, from their PBE0 orbitals, or for a free atom from the DFT code's built-in PBE atom."}, "check_against_measurements": "On 20 measured enthalpies of splitting dimers (halides of Li, Na, K, Al, Ga, In, Sn and Fe, and Al2Me6), ωB97M-V is off by a mean of 5 kJ/mol (3.1%), and passes the marks that were set beforehand. Its changes between like molecules are 14% off, and 28 of the 28 clear ones have the right sign. The other methods' mean errors are PBE0-D3(BJ) 3.7%, r²SCAN-D4 3.7%, ωB97M(2) 2.9%, CCSD(T) 1.5% on 12. CCSD(T)'s leaves out 2 cases with a free Cu atom or opposed spins, withheld by a rule made after this check showed that such values can be far off.", "check_of_the_search": "Of 139 random reactions that were searched again, with 2.5 times the effort and other random starts, 0 of 263 species and 2 of 32 saddles came out over 4 kJ/mol lower. The largest fall in a barrier was 41 kJ/mol (13%). The reaction enthalpies moved by a mean of 0.1 kJ/mol (0.04%). That leaves out 1 whose repeat hadn't ended.", "products_less_reactants": {"enthalpy_at_298_K_kJ_per_mol": {"ωB97M-V": 28.1, "PBE0-D3(BJ)": 25.8, "r²SCAN-D4": 29.6, "ωB97M(2)": 25.7, "CCSD(T)": 29.0}, "agreement": "The 5 values agree on its sign. They span 4 kJ/mol, or 14% of ωB97M-V's.", "its_parts_kJ_per_mol": {"ωB97M-V electronic energy": 37.2, "spin–orbit shift": 0.0, "PBE0-D3(BJ) zero-point energy": -9.4, "heating to 298 K": 0.4}, "PBE0-D3(BJ)_entropy_at_298_K_J_per_mol_K": 193, "ωB97M-V_Gibbs_energy_at_1_bar_kJ_per_mol": {"298 K": -30, "500 K": -69, "700 K": -107}, "D3(BJ)_dispersion's_part_of_PBE0's_value_kJ_per_mol": 39.7}, "ceilings_on_the_rate": {"method": "A rough ceiling, as no path was searched: the equilibrium constant, times the rate at which the two products would rejoin if every collision of hard spheres 5 Å across did so, and at most kT/h. A barrier to rejoining, a change of spin or the need to line up makes the real rate lower, perhaps by powers of ten. It's the forward rate alone, in the high-pressure limit, so a small molecule at a reactor's pressure can be far slower, and a surface far faster. The rates aren't checked against measurements, and an error of 10 kJ/mol changes one 8-fold at 300 °C. The methods share their entropies, whose error can be tenfold too, and isn't in the spread.", "200 °C": "In every method it's at the cap that kT/h sets, 10^13.0 per s, so the energies don't limit it.", "300 °C": "In every method it's at the cap that kT/h sets, 10^13.1 per s, so the energies don't limit it.", "400 °C": "In every method it's at the cap that kT/h sets, 10^13.1 per s, so the energies don't limit it."}, "species": [{"species": "[GaEt3]2", "name": "triethylgallium dimer", "formula": "C12H30Ga2", "spin": "singlet", "starts_relaxed": {"by the learned potential": 76, "by DFT, until clearly higher": 3}, "in_PBE0-D3(BJ)": {"bonds_to_the_centre": [{"ligand": "Et", "count": 2, "distances_Å": {"Ga–C": 2.037}, "bond_order": 0.71, "relaxed_force_constant_N_per_m": 104, "ligand's_intrinsic_charge_e": -0.22}, {"ligand": "Et", "count": 4, "distances_Å": {"Ga–C": 1.974}, "bond_order": 0.87, "relaxed_force_constant_N_per_m": 218, "ligand's_intrinsic_charge_e": -0.28}], "angles_degrees": {"C–Ga–C": [115, 116, 121]}, "distance_between_the_centres_Å": 2.804, "bond_order_between_the_centres": 0.16, "centre's_charge_e": {"intrinsic": 0.78, "Bader": 1.28}, "dipole_moment_D": 0.0, "highest_filled_level_eV": -6.78, "orbital_gap_eV": 6.42, "zero_point_energy_kJ_per_mol": 1024.7, "entropy_at_298_K_J_per_mol_K": 690, "strongest_harmonic_infrared_bands_[cm⁻¹,km/mol]": [[650, 75], [961, 102], [3029, 302], [3090, 227], [3107, 150]], "atoms_Å": "Ga 0.000 0.000 0.000; C -2.531 0.822 0.592; C -1.172 1.092 1.259; H -3.351 1.225 1.192; H -2.724 -0.249 0.471; H -2.595 1.277 -0.398; H -1.070 2.177 1.353; H -1.166 0.675 2.266; C -0.061 2.028 -2.189; C -0.020 0.535 -1.900; H -0.139 2.240 -3.260; H 0.837 2.532 -1.828; H -0.911 2.514 -1.703; H 0.842 0.072 -2.388; H -0.897 0.042 -2.337; C 0.902 -2.753 -0.537; C 0.216 -1.893 0.518; H 0.987 -3.799 -0.228; H 0.358 -2.739 -1.485; H 1.915 -2.401 -0.750; H -0.785 -2.284 0.730; H 0.756 -1.942 1.467; Ga 1.294 1.927 1.572; C 3.825 1.105 0.978; C 2.465 0.835 0.314; H 4.644 0.697 0.380; H 4.020 2.175 1.094; H 3.889 0.654 1.971; H 2.363 -0.251 0.222; H 2.459 1.250 -0.694; C 1.359 -0.099 3.765; C 1.314 1.394 3.473; H 1.439 -0.308 4.835; H 0.460 -0.605 3.405; H 2.209 -0.584 3.277; H 0.451 1.856 3.960; H 2.190 1.890 3.910; C 0.394 4.680 2.112; C 1.080 3.821 1.056; H 0.308 5.726 1.803; H 0.937 4.665 3.060; H -0.619 4.327 2.325; H 2.082 4.211 0.846; H 0.541 3.872 0.107"}}, {"species": "GaEt3", "name": "triethylgallium (TEGa)", "formula": "C6H15Ga", "spin": "singlet", "starts_relaxed": {"by the learned potential": 32, "by DFT, until clearly higher": 3}, "in_PBE0-D3(BJ)": {"bonds_to_the_centre": [{"ligand": "Et", "count": 3, "distances_Å": {"Ga–C": 1.974}, "bond_order": 0.86, "relaxed_force_constant_N_per_m": 217, "ligand's_intrinsic_charge_e": -0.29}], "angles_degrees": {"C–Ga–C": [120]}, "centre's_charge_e": {"intrinsic": 0.88, "Bader": 1.28}, "dipole_moment_D": 0.02, "highest_filled_level_eV": -6.82, "orbital_gap_eV": 6.27, "zero_point_energy_kJ_per_mol": 507.6, "entropy_at_298_K_J_per_mol_K": 442, "strongest_harmonic_infrared_bands_[cm⁻¹,km/mol]": [[552, 59], [561, 51], [3028, 222], [3091, 105], [3107, 108]], "atoms_Å": "Ga 0.000 0.000 0.000; C 2.707 -1.187 0.289; C 1.537 -1.037 -0.676; H 3.120 -0.216 0.574; H 2.404 -1.682 1.215; H 3.526 -1.773 -0.138; H 1.160 -2.021 -0.981; H 1.864 -0.566 -1.610; C -1.190 1.542 2.240; C 0.019 0.703 1.844; H -1.132 1.892 3.275; H -2.121 0.979 2.142; H -1.291 2.427 1.607; H 0.126 -0.157 2.516; H 0.945 1.273 1.975; C -1.428 -0.180 -2.598; C -1.562 0.319 -1.164; H -1.241 -1.256 -2.635; H -2.328 0.012 -3.190; H -0.595 0.302 -3.115; H -2.427 -0.145 -0.675; H -1.778 1.393 -1.146"}}], "notes_on_the_results": {"remarks": ["The lowest dimer found is only partly bridged, by contacts that are longer than usual bonds."]}, "run_times": ["search over shapes, conformers and spins, with the learned potential OrbMol-v2, 2 runs (22 to 44 atoms): 132 to 667 s each on 4 vCPUs (AMD EPYC, Intel Xeon).", "PBE0-D3(BJ) relaxations and vibrations, in the DFT code (44 atoms): 1,307 s on 16 vCPUs (AMD EPYC).", "single points in four functionals, with PBE0's charges and bond orders, in the DFT code (44 atoms): 352 s on 16 vCPUs (AMD EPYC).", "PBE0-D3(BJ) relaxations and vibrations, in the DFT code (22 atoms): 119 s on 8 vCPUs (AMD EPYC).", "single points in four functionals, with PBE0's charges and bond orders, in the DFT code (22 atoms): 74 s on 8 vCPUs (AMD EPYC).", "CCSD(T) in a triple-zeta basis, and MP2 in a quadruple-zeta one, in the DFT code (44 atoms): 172 s on one H200.", "CCSD(T) in a triple-zeta basis, and MP2 in a quadruple-zeta one, in the DFT code (22 atoms): 157 s on 32 vCPUs (AMD EPYC)."]}